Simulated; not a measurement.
{"step": "CH3NHCH2CH* → CH3NCH2CH* + H*", "face": "NiSi(111)", "about": "Part of a network of reactions for the thermal atomic layer deposition of NiSi on itself. The slab was cut from the crystal at rev-vdW-DF2's lattice (a = 5.156, b = 3.364, c = 5.600 Å), and is 8.2 Å thick, with its lowest 57% of atoms held and Ni and Si outermost. In rev-vdW-DF2 it had the lowest surface energy, by only 1 to 3%, of 39 endings of 9 low-index faces that aren't polar, each in its smallest cell, at chemical potentials midway between those of the film's equilibria with its two neighbouring solids. In rev-vdW-DF2's tests of this slab with Cl, CO and an adatom, a finer k-mesh than the energies' moved an energy of adsorption by up to 0.01 eV (0.8%), a wider cell (where the site was the same) by 0.009 eV (0.7%), and more held layers by 0.03 eV (2.3%), where the percentages are of those energies' mean size.", "method": "Plane-wave PAW DFT in our DFT code. rev-vdW-DF2 made the structures and vibrations, from starts that learned potentials proposed, and r²SCAN+rVV10, optB88-vdW and RPBE are single points on those structures. optB88-vdW is close kin to rev-vdW-DF2, so their agreement shows little, and RPBE has no dispersion, so it binds large fragments too weakly. A star marks what is adsorbed. Each fragment is alone in its cell on a clean face, where a film that grows is crowded and rough. Energies are electronic, with no zero-point energy unless they say so. The slab is Ni42Si48, with its lowest 51 atoms held, in a cell of 1.16 nm² by 25 Å, with a dipole correction. Its k-mesh is 2×2 shifted for structures and 3×3 shifted for energies, which are extrapolated from a Gaussian smearing of 0.2 eV. Each energy had a search for lower electronic states. rev-vdW-DF2's also tested for a magnet, and the other methods have spin only where it found one. Wavenumbers are with the slab held still, so by the reduced mass the stretch of a bond to one of its atoms is too low, by up to about half where that atom is much the lighter. Reactants and products are each at their lowest found, and apart, from runs that aren't among those timed here. Atoms count as bonded within 1.22 times the sum of their covalent radii plus 0.1 Å, and hollows of different stacking aren't told apart.", "search": "The learned potential PET-MAD began 18 scans and 40 guesses with the bonds half made, and refined the lowest, which it also tried at 24 other places. Another learned potential climbed from 32 copies of the lowest tops. A second search began from a low pose of CH3NHCH2CH* that DFT had relaxed, and DFT also tried pulling that apart. DFT tried 2 of the lowest paths, and a lower one may exist. Moves between sites and conformers are taken to be faster than the step. One calculator jumped between all these structures, which is the likely cause of any warning on its trajectory's energy.", "known_errors": ["Against 15 barriers of small molecules on Ru, Rh, Ir and NiAl, derived from measurements (three are those of functionals that match molecular beams, one of them RPBE), the mean absolute error was 0.41 eV (46% of the mean size) in rev-vdW-DF2, 0.50 (55%) in r²SCAN+rVV10, 0.35 (39%) in optB88-vdW and 0.16 (18%) in RPBE. On average rev-vdW-DF2 put the 7 from the gas 0.56 eV (77%) too low, the 5 splittings on the surface 0.29 eV (31%) too low and the 3 recombinations 0.28 eV (22%) too high. In rev-vdW-DF2, 29 differences between them of over 0.2 eV (0.87 on average) were 58% off, and 86% had the right sign. So rev-vdW-DF2 missed our pass mark (0.2 eV and 25%, with differences under 50% off and 85% right in sign). RPBE met it. Trends between faces are barely tested. No measured case had a halogen, a precursor or a large ligand, or was on Mo or a silicide.", "A random 162 steps were searched again on PET-MAD alone, about three times as hard and from another seed. In rev-vdW-DF2 its top was over 0.1 eV lower (about 14% of a typical barrier) in 24, and that much higher in 11. Only 10 of the lower ones were converged saddles that lead to the products, and those were at most 0.5 eV lower.", "As a test of the program alone, VASP made r²SCAN+rVV10 single points on the same structures for 1099 steps of smaller fragments without spin. Its barriers differed from our DFT code's by a mean 0.004 eV (0.6% of their mean size), and by at most 0.03."], "outcome": "The top is a saddle that was converged on DFT's forces, with a negative curvature along its mode. DFT relaxations from its two sides gave the structures before and after it. Those could stop at 0.05 eV/Å, so either may be a shelf and no true minimum.", "top_above_the_reactants_eV": {"rev-vdW-DF2": 0.97, "r²SCAN+rVV10": 1.06, "optB88-vdW": 1.01, "RPBE": 1.03, "range": "0.09 eV, 9% of their mean size (0.09 eV without RPBE)"}, "reaction_energy_eV": {"rev-vdW-DF2": -0.44, "r²SCAN+rVV10": -0.49, "optB88-vdW": -0.51, "RPBE": -0.49, "range": "0.07 eV, 15% of their mean size (0.07 eV without RPBE)", "signs": "agree"}, "rates": {"about": "By transition-state theory, at kT/h over the highest in free energy of the top and the two sides, with no tunnelling, diffusion or count of equivalent paths. Where two fragments meet, a constant is per site, and is to be multiplied by both coverages. The adsorbate's atoms vibrate harmonically on a rigid slab, with imaginary modes and those under 50 cm⁻¹ raised to that, which understates the entropy of what is loosely bound.", "°C": [200, 300, 400], "forward": {"rev-vdW-DF2_zero_point_change_to_the_top_eV": -0.24, "rev-vdW-DF2_prefactor_over_the_top_at_300_°C_per_s": "5.5e+12", "log10_rate_constant_per_s": {"rev-vdW-DF2": [4.9, 6.3, 7.3], "r²SCAN+rVV10": [3.8, 5.5, 6.6], "optB88-vdW": [4.4, 5.9, 7.0], "RPBE": [4.2, 5.7, 6.9], "range": [1.1, 0.8, 0.7], "range_without_RPBE": [1.1, 0.8, 0.7]}}, "backward": {"rev-vdW-DF2_zero_point_change_to_the_top_eV": -0.07, "rev-vdW-DF2_prefactor_over_the_top_at_300_°C_per_s": "2.3e+12", "log10_rate_constant_per_s": {"rev-vdW-DF2": [-1.9, 0.6, 2.4], "r²SCAN+rVV10": [-3.5, -0.7, 1.3], "optB88-vdW": [-3.1, -0.4, 1.5], "RPBE": [-3.2, -0.4, 1.5], "range": [1.6, 1.3, 1.1], "range_without_RPBE": [1.6, 1.3, 1.1]}}}, "in_rev-vdW-DF2": {"apart": {"CH3NHCH2CH*": "C to 2 Si; N to 1 Si", "CH3NCH2CH*": "C to 2 Si; N to 1 Si", "H*": "H to 1 Si"}, "along_the_path": {"before": {"eV_against_the_top_on_the_structures_mesh": -0.62, "parting_N6–H7_Å": 1.05, "bonded": "C to 2 Si; N to 1 Si"}, "top": {"eV_against_the_top_on_the_structures_mesh": 0.0, "parting_N6–H7_Å": 1.52, "bonded": "C to 2 Si; N to 1 Si; H to 1 Ni"}, "after": {"eV_against_the_top_on_the_structures_mesh": -0.51, "parting_N6–H7_Å": 2.53, "bonded": "C to 2 Si; N to 1 Si; H to 1 Ni and 1 Si"}}, "at_the_top": {"bonds_to_the_slab_Å": {"C1–Si(s)": [1.94, 1.94], "N6–Si(s)": [1.84], "H7–Ni(s)": [1.78]}, "own_bonds_Å": {"C1–C3": 1.52, "C3–N6": 1.49, "N6–C8": 1.47}, "bader_charge_e": -1.69, "bader_charges_e": {"C1": -1.22, "C3": 0.31, "N6": -1.27, "C8": 0.29}, "work_function_eV": {"clean": 4.92, "with_it": 4.22}, "d_band_centre_of_the_bonded_atoms_when_clean_eV": -1.9, "largest_move_of_a_slab_atom_Å": 1.18, "wavenumbers_cm-1": "1133i 131 179 186 199 288 369 442 464 542 591 775 840 889 945 965 1023 1064 1105 1120 1197 1228 1328 1392 1418 1424 1438 2876 2914 2920 2965 2987 3002", "structure_Å": "C1 0.00 0.00 1.32; H2 -0.03 0.89 1.97; C3 -0.39 -1.24 2.11; H4 0.46 -1.62 2.71; H5 -1.20 -0.98 2.81; N6 -0.90 -2.35 1.27; H7 -2.19 -2.00 0.55; C8 -1.32 -3.45 2.16; H9 -0.45 -3.88 2.69; H10 -2.04 -3.07 2.90; H11 -1.80 -4.26 1.59; Si(s) -1.10 0.25 -0.25; Si(s) 1.51 0.00 0.11; Si(s) 0.06 -2.81 -0.23; Ni(s) -3.63 -1.52 -0.39"}}, "notes_on_the_results": {"doubts": ["The top moves an atom of the slab by 1.18 Å, so it doesn't simply lie on the face as that was cut."]}, "run_times": ["a search for a fragment's poses with the learned potential PET-MAD (101 atoms): 765 s on 16 vCPUs (AMD EPYC).", "a search for a step's saddles with the learned potential PET-MAD, 2 runs (101 atoms): 413 to 2,844 s each on 16 vCPUs (AMD EPYC).", "rev-vdW-DF2 search for a saddle and its ends in our DFT code, with the learned potential PET-MAD choosing the steps, 3 runs (101 atoms): 532 to 1,055 s each on 16 vCPUs (AMD EPYC).", "rev-vdW-DF2 relaxation of a slab in our DFT code (90 atoms): 40 s on 16 vCPUs (AMD EPYC).", "rev-vdW-DF2 single point on a slab in our DFT code, with a search for lower electronic states, 3 runs (90 to 101 atoms): 27 to 318 s each on 16 vCPUs (AMD EPYC).", "r²SCAN+rVV10 single point on a slab in our DFT code, with a search for lower electronic states, 2 runs (90 to 101 atoms): 126 to 184 s each on 16 vCPUs (AMD EPYC).", "optB88-vdW single point on a slab in our DFT code, with a search for lower electronic states, 2 runs (90 to 101 atoms): 38 to 44 s each on 16 vCPUs (AMD EPYC).", "RPBE single point on a slab in our DFT code, with a search for lower electronic states, 2 runs (90 to 101 atoms): 29 to 42 s each on 16 vCPUs (AMD EPYC).", "searches for saddles and their ends with a learned potential, and not DFT (101 atoms): 17 s on one shared H100.", "rev-vdW-DF2 force constants of an adsorbate by finite differences in our DFT code, 2 runs (101 atoms): 515 to 538 s each on 16 vCPUs (AMD EPYC)."]}